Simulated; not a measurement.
{"step": "CCHCHCHCC* → CHCHCHCC* + C*", "face": "β-Mo₂N(001)", "about": "Part of a network of reactions for the thermal atomic layer deposition of Mo2N on itself. The slab was cut from the crystal at rev-vdW-DF2's lattice (a = 4.244, c = 7.987 Å), and is 10.3 Å thick, with its lowest 67% of atoms held and Mo and N outermost. In rev-vdW-DF2 it had the lowest surface energy of 12 endings with the film's own formula, of 8 low-index faces that aren't polar, each in its smallest cell. In rev-vdW-DF2's tests of this slab with Cl, CO and an adatom, a finer k-mesh than the energies' moved an energy of adsorption by up to 0.03 eV (1.3%), a wider cell (where the site was the same) by 0.01 eV (0.4%), and more held layers by 0.01 eV (0.6%), where the percentages are of those energies' mean size. In rev-vdW-DF2 3.5% of the bulk crystal's phonon modes are imaginary, down to 125i cm⁻¹, so it may distort, though this slab didn't. By that functional's static energies this ending would take up more N wherever the film is stable, so a lone fragment here binds to a face that would probably be partly covered. Vibrations are taken on a rigid slab, so by the reduced mass the stretch of a bond to one of its N, other than H's, can be a quarter or more too low. The film is taken to be this form of the crystal, though it may grow in another, or be amorphous.", "method": "Plane-wave PAW DFT in our DFT code. rev-vdW-DF2 made the structures and vibrations, from starts that learned potentials proposed, and r²SCAN+rVV10, optB88-vdW and RPBE are single points on those structures. optB88-vdW is close kin to rev-vdW-DF2, so their agreement shows little, and RPBE has no dispersion, so it binds large fragments too weakly. A star marks what is adsorbed. Each fragment is alone in its cell on a clean face, where a film that grows is crowded and rough. Energies are electronic, with no zero-point energy unless they say so. The slab is Mo72N36, with its lowest 72 atoms held, in a cell of 1.08 nm² by 27.5 Å, with a dipole correction. Its k-mesh is 2×2 shifted for structures and 3×3 shifted for energies, which are extrapolated from a Gaussian smearing of 0.2 eV. Each energy had a search for lower electronic states. rev-vdW-DF2's also tested for a magnet, and the other methods have spin only where it found one. Wavenumbers are with the slab held still, so by the reduced mass the stretch of a bond to one of its atoms is too low, by up to about half where that atom is much the lighter. Reactants and products are each at their lowest found, and apart, from runs that aren't among those timed here. Atoms count as bonded within 1.22 times the sum of their covalent radii plus 0.1 Å, and hollows of different stacking aren't told apart.", "search": "The learned potential PET-MAD began 18 scans and 40 guesses with the bonds half made, and refined the lowest, which it also tried at 24 other places. Another learned potential climbed from 32 copies of the lowest tops. DFT tried 4 of the lowest paths, and a lower one may exist. Moves between sites and conformers are taken to be faster than the step. One calculator jumped between all these structures, which is the likely cause of any warning on its trajectory's energy.", "known_errors": ["Against 15 barriers of small molecules on Ru, Rh, Ir and NiAl, derived from measurements (three are those of functionals that match molecular beams, one of them RPBE), the mean absolute error was 0.41 eV (46% of the mean size) in rev-vdW-DF2, 0.50 (55%) in r²SCAN+rVV10, 0.35 (39%) in optB88-vdW and 0.16 (18%) in RPBE. On average rev-vdW-DF2 put the 7 from the gas 0.56 eV (77%) too low, the 5 splittings on the surface 0.29 eV (31%) too low and the 3 recombinations 0.28 eV (22%) too high. In rev-vdW-DF2, 29 differences between them of over 0.2 eV (0.87 on average) were 58% off, and 86% had the right sign. So rev-vdW-DF2 missed our pass mark (0.2 eV and 25%, with differences under 50% off and 85% right in sign). RPBE met it. Trends between faces are barely tested. No measured case had a halogen, a precursor or a large ligand, or was on Mo or a silicide.", "A random 162 steps were searched again on PET-MAD alone, about three times as hard and from another seed. In rev-vdW-DF2 its top was over 0.1 eV lower (about 14% of a typical barrier) in 24, and that much higher in 11. Only 10 of the lower ones were converged saddles that lead to the products, and those were at most 0.5 eV lower.", "As a test of the program alone, VASP made r²SCAN+rVV10 single points on the same structures for 1099 steps of smaller fragments without spin. Its barriers differed from our DFT code's by a mean 0.004 eV (0.6% of their mean size), and by at most 0.03."], "outcome": "The top is a saddle that was converged on DFT's forces, with a negative curvature along its mode. DFT relaxations from its two sides gave the structures before and after it. Those could stop at 0.05 eV/Å, so either may be a shelf and no true minimum.", "top_above_the_reactants_eV": {"rev-vdW-DF2": 0.84, "r²SCAN+rVV10": 0.82, "optB88-vdW": 0.97, "RPBE": 1.14, "range": "0.32 eV, 34% of their mean size (0.15 eV without RPBE)"}, "reaction_energy_eV": {"rev-vdW-DF2": -0.67, "r²SCAN+rVV10": -0.79, "optB88-vdW": -0.61, "RPBE": -0.43, "range": "0.36 eV, 58% of their mean size (0.18 eV without RPBE)", "signs": "agree"}, "rates": {"about": "By transition-state theory, at kT/h over the highest in free energy of the top and the two sides, with no tunnelling, diffusion or count of equivalent paths. Where two fragments meet, a constant is per site, and is to be multiplied by both coverages. The adsorbate's atoms vibrate harmonically on a rigid slab, with imaginary modes and those under 50 cm⁻¹ raised to that, which understates the entropy of what is loosely bound.", "°C": [200, 300, 400], "forward": {"rev-vdW-DF2_zero_point_change_to_the_top_eV": -0.08, "rev-vdW-DF2_prefactor_over_the_top_at_300_°C_per_s": "1.7e+12", "log10_rate_constant_per_s": {"rev-vdW-DF2": [4.1, 5.6, 6.6], "r²SCAN+rVV10": [4.4, 5.8, 6.8], "optB88-vdW": [2.8, 4.4, 5.6], "RPBE": [1.0, 3.0, 4.4], "range": [3.4, 2.8, 2.4], "range_without_RPBE": [1.6, 1.4, 1.2]}}, "backward": {"rev-vdW-DF2_zero_point_change_to_the_top_eV": -0.04, "rev-vdW-DF2_prefactor_over_the_top_at_300_°C_per_s": "5.9e+12", "log10_rate_constant_per_s": {"rev-vdW-DF2": [-2.9, -0.2, 1.8], "r²SCAN+rVV10": [-3.9, -1.0, 1.1], "optB88-vdW": [-3.7, -0.8, 1.3], "RPBE": [-3.5, -0.6, 1.4], "range": [1.0, 0.8, 0.7], "range_without_RPBE": [1.0, 0.8, 0.7]}}}, "in_rev-vdW-DF2": {"apart": {"CCHCHCHCC*": "C to 4 Mo (×2); C to 1 Mo (×2)", "C*": "C to 5 Mo", "CHCHCHCC*": "C to 4 Mo; C to 2 Mo (×2); C to 1 Mo (×2)"}, "along_the_path": {"before": {"eV_against_the_top_on_the_structures_mesh": -0.46, "parting_C7–C9_Å": 1.45, "bonded": "C to 4 Mo (×2); C to 2 Mo (×2); C to 1 Mo (×2)"}, "top": {"eV_against_the_top_on_the_structures_mesh": 0.0, "parting_C7–C9_Å": 1.76, "bonded": "C to 4 Mo; C to 2 Mo (×2); C to 1 Mo (×2); C to 5 Mo"}, "after": {"eV_against_the_top_on_the_structures_mesh": -0.49, "parting_C7–C9_Å": 2.44, "bonded": "C to 4 Mo; C to 2 Mo (×2); C to 1 Mo (×2); C to 5 Mo"}}, "at_the_top": {"bonds_to_the_slab_Å": {"C1–Mo(s)": [2.2, 2.28, 2.29, 2.32], "C2–Mo(s)": [2.14, 2.27], "C3–Mo(s)": [2.36], "C5–Mo(s)": [2.27], "C7–Mo(s)": [2.17, 2.51], "C9–Mo(s)": [2.13, 2.15, 2.16, 2.16, 2.36]}, "own_bonds_Å": {"C1–C2": 1.4, "C2–C3": 1.43, "C3–H4": 1.1, "C3–C5": 1.5, "C5–H6": 1.1, "C5–C7": 1.49, "C7–H8": 1.1, "C7–C9": 1.76}, "bader_charge_e": -2.7, "bader_charges_e": {"C1": -0.75, "C2": -0.37, "C3": -0.13, "H4": 0.04, "C5": -0.17, "H6": 0.01, "C7": -0.29, "H8": 0.05, "C9": -1.08}, "work_function_eV": {"clean": 4.15, "with_it": 4.17}, "d_band_centre_of_the_bonded_atoms_when_clean_eV": -0.32, "largest_move_of_a_slab_atom_Å": 0.48, "wavenumbers_cm-1": "257i 217 256 289 345 368 388 447 472 498 523 553 573 670 735 772 834 859 995 1102 1158 1270 1314 1377 2951 2973 2995", "structure_Å": "C1 0.00 0.00 0.84; C2 -1.29 -0.09 1.39; C3 -2.23 0.87 1.87; H4 -1.84 1.62 2.58; C5 -3.73 0.84 1.84; H6 -4.13 1.52 2.60; C7 -4.67 -0.28 1.53; H8 -5.40 -0.43 2.34; C9 -5.88 0.00 0.27; Mo(s) 1.45 1.43 -0.21; Mo(s) -1.47 -1.37 -0.32; Mo(s) 1.36 -1.37 -0.23; Mo(s) -1.35 1.50 -0.22; Mo(s) -4.40 1.49 -0.23; Mo(s) -4.51 -1.62 -0.17; Mo(s) -6.01 0.01 -2.08; Mo(s) -7.44 -1.41 -0.20; Mo(s) -7.34 1.46 -0.26"}}, "run_times": ["a search for a fragment's poses with the learned potential PET-MAD (117 atoms): 1,141 s on 16 vCPUs (AMD EPYC).", "a search for a step's saddles with the learned potential PET-MAD (117 atoms): 833 s on 16 vCPUs (AMD EPYC).", "rev-vdW-DF2 search for a saddle and its ends in our DFT code, with the learned potential PET-MAD choosing the steps, 2 runs (117 atoms): 674 to 1,508 s each on 16 vCPUs (AMD EPYC).", "rev-vdW-DF2 relaxation of a slab in our DFT code (108 atoms): 56 s on 16 vCPUs (AMD EPYC).", "rev-vdW-DF2 single point on a slab in our DFT code, with a search for lower electronic states, 3 runs (108 to 117 atoms): 31 to 1,487 s each on 16 vCPUs (AMD EPYC, Intel Xeon).", "r²SCAN+rVV10 single point on a slab in our DFT code, with a search for lower electronic states, 2 runs (108 to 117 atoms): 227 to 649 s each on 16 vCPUs (AMD EPYC, Intel Xeon).", "optB88-vdW single point on a slab in our DFT code, with a search for lower electronic states, 2 runs (108 to 117 atoms): 95 to 254 s each on 16 vCPUs (Intel Xeon).", "RPBE single point on a slab in our DFT code, with a search for lower electronic states, 2 runs (108 to 117 atoms): 61 to 122 s each on 16 vCPUs (AMD EPYC, Intel Xeon).", "searches for saddles and their ends with a learned potential, and not DFT (117 atoms): 47 s on one shared H100.", "rev-vdW-DF2 force constants of an adsorbate by finite differences in our DFT code, 2 runs (117 atoms): 385 to 804 s each on 16 vCPUs (AMD EPYC)."]}